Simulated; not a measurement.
{"fragment": "SiH4", "formula": "SiH4", "covered_by": "(Cp)*, 4 in the cell, or 2.3 a nm²", "abbreviations": {"Cp": "cyclopentadienyl, C5H5"}, "face": "Mo(110)", "about": "Part of a network of reactions for the thermal atomic layer deposition of Mo on itself. The slab was cut from the crystal at rev-vdW-DF2's lattice (a = 3.149 Å), and is 6.7 Å thick, with its lowest 50% of atoms held. In rev-vdW-DF2's tests of this slab with Cl, CO and an adatom, a finer k-mesh than the energies' moved an energy of adsorption by up to 0.03 eV (1.5%), a wider cell (where the site was the same) by 0.02 eV (0.8%), and more held layers by 0.02 eV (0.9%), where the percentages are of those energies' mean size. ", "method": "Plane-wave PAW DFT in our DFT code. rev-vdW-DF2 made the structures and vibrations, from starts that learned potentials proposed, and r²SCAN+rVV10, optB88-vdW and RPBE are single points on those structures. optB88-vdW is close kin to rev-vdW-DF2, so their agreement shows little. RPBE has no dispersion, so it binds large fragments too weakly, to the slab and to each other. A star marks what is adsorbed. Energies are electronic, with no zero-point energy unless they say so. PET-MAD ran with D3 dispersion. The slab is Mo100, with its lowest 50 atoms held, in a cell of 1.75 nm² by 25 Å, with a dipole correction. Its k-mesh is 2×2 shifted for structures and 3×3 for energies, which are extrapolated from a Gaussian smearing of 0.2 eV. Each energy had a search for lower electronic states. rev-vdW-DF2's also tested for a magnet, and the other methods have spin only where it found one. In a bond or a structure the slab's atoms are marked (s) and the layer's (l), and z is from the slab's highest atom under the layer alone. Atoms count as bonded within 1.22 times the sum of their covalent radii plus 0.1 Å, and hollows of different stacking aren't told apart. Wavenumbers are with the slab held still, so by the reduced mass the stretch of a bond to one of its atoms is too low, by up to about half where that atom is much the lighter. The layer is held still too, so the stretch of a heavy atom's bond to one of its light atoms can be several times too low. The layer's copies are spectators, and whatever the equation names is added to them. Every structure has that same count, which stay whole on the slab but are arranged anew, and its energy is taken against the layer alone, as its own search arranged it, which needn't be the lowest way. What is added can squeeze the spectators into the rest of a small cell, which can cost more than on a wide face at this coverage. Only a metal atom that is added, bare or in a complex, may bond to spectators, and not if one of its ligands is their like. Any other bond to one counts as another species, and so as another step. Whether such a layer would form, or last at a process's temperature, isn't tested here.", "the_layer_alone_in_rev-vdW-DF2": {"copies_by_their_bonds": {"C to 1 Mo; C to 2 Mo (×4)": 4}}, "known_errors": ["Against 9 binding energies of H, O and small molecules on Ru, Rh and Ir, derived from measurements, the mean absolute error was 0.33 eV (29% of the mean size) in rev-vdW-DF2, 0.49 (43%) in r²SCAN+rVV10, 0.33 (29%) in optB88-vdW and 0.29 (25%) in RPBE. In rev-vdW-DF2, all of them were too strong. RPBE's error is mostly that of NH₃ and two alkanes, which it binds too weakly or not at all. In rev-vdW-DF2, 7 differences between them of over 0.2 eV (0.61 on average) were 25% off, and 100% had the right sign. So rev-vdW-DF2 missed our pass mark (0.2 eV and 25%, with differences under 50% off and 85% right in sign). Trends between faces are barely tested. No measured case had a halogen, a precursor or a large ligand, or was on Mo or a compound.", "That check is of clean faces. Among spectators only two values were checked, water's binding among O on Ru and CO's barrier to burning among O on Rh (with 0.44 of a layer, against the measured 0.5), and the mean absolute error was 0.18 eV (20% of the mean size) in rev-vdW-DF2, 0.33 (37%) in r²SCAN+rVV10, 0.18 (21%) in optB88-vdW and 0.27 (30%) in RPBE. These are too few for a pass.", "A lower arrangement may exist. A fragment that is no step's reactant has seldom had such a start.", "Of 161 random states and tops on covered faces, a search twice as long from another seed found one lower by over 0.1 eV for 29 (18%), by 1.12 eV at most, and only a higher one for 25. It found one for 1 of the 2 that had none.", "In 14 random cases with no spin in the narrower cells, VASP's r²SCAN+rVV10 gave the saddles' heights over their two ends within 0.008 eV of this program's on average (1.0% of their mean size), and 0.04 eV at worst."], "search": "The learned potential PET-MAD relaxed 56 starts, and then 48 changes to the lowest. The starts brought the free molecule down onto the layer or into a hole in it, or took its poses from the clean face, so a lower form may lie behind a barrier. Some were set aside, as it broke up (35 starts). Another learned potential relaxed the lowest again. DFT relaxed 6 of the proposed structures. The given state is from one that was taken from the path of a step.", "reaction": "SiH4(g) → SiH4*", "its_energy_eV": {"covered": {"rev-vdW-DF2": -2.5, "r²SCAN+rVV10": -2.85, "optB88-vdW": -2.32, "RPBE": -1.52, "range": "1.33 eV, 58% of their mean size (0.53 eV without RPBE)", "signs": "agree"}}, "entrance": "PET-MAD pressed the molecule through the layer onto the slab and lifted it off in several ways, and DFT relaxed only the highest point of the lowest one or two, with the height of its centre held and springs that keep its bonds from stretching far, which can raise it. A point whose layer then moved by over 0.8 Å is passed over, so the easiest way in may be lower. It lay 4.3 Å from the slab, and at -0.21 eV against the free molecule in rev-vdW-DF2. So no clear barrier over the gas was seen, but the potential may hide one further in.", "in_rev-vdW-DF2": {"bonded": "Si to 3 Mo; H to 1 Mo (×3)", "bonds_to_the_slab_Å": {"Si1–Mo(s)": [2.5, 2.52, 2.54], "H2–Mo(s)": [1.85], "H3–Mo(s)": [1.83], "H5–Mo(s)": [1.83]}, "own_bonds_Å": {"Si1–H2": 1.78, "Si1–H3": 1.76, "Si1–H4": 1.5, "Si1–H5": 1.75}, "bader_charge_e": -0.74, "bader_charges_e": {"Si1": 1.4, "H2": -0.49, "H3": -0.5, "H4": -0.64, "H5": -0.51}, "work_function_eV": {"the_layer_alone": 3.47, "with_it": 3.65}, "wavenumbers_cm-1": "151 168 334 378 417 507 577 636 808 910 976 1460 1529 1539 2094", "to_the_nearest_spectators_Å": ["H3–H(l) 2.21", "H5–H(l) 2.29", "H2–H(l) 2.41"], "structure_Å": "Si1 0.00 0.00 1.76; H2 -1.48 1.00 1.80; H3 1.57 0.80 1.69; H4 0.09 -0.06 3.25; H5 -0.31 -1.72 1.71; Mo(s) -0.46 -1.63 -0.11; Mo(s) -1.46 1.01 -0.05; Mo(s) 1.36 0.94 -0.12; H(l) 1.66 2.85 2.50; H(l) 1.61 -2.68 2.47; H(l) -2.93 2.81 2.43"}, "notes": ["So that value says nothing of the layer's effect, and isn't given."], "doubts": ["Some of these results are doubtful; see the notes after them."], "notes_on_the_results": {"doubts": ["In rev-vdW-DF2 3 of 6 starts of SiH4* didn't stay as they were. The lowest of those became SiH3* + H*, 0.16 eV below the given state, which may be short-lived.", "On PET-MAD 35 of 56 starts of SiH4* broke up, so it may split where it reaches the slab, as most of those starts put it in a ready hole in the layer. Its state is only the lowest that stayed whole."]}, "run_times": ["a search for a fragment's layers with the learned potential PET-MAD (190 atoms): 2,971 s on 16 vCPUs (AMD EPYC).", "anneals by molecular dynamics, and relaxations with a learned potential, and not DFT (140 atoms): 164 s on one shared H100.", "relaxations with a learned potential, and not DFT, 2 runs (140 to 145 atoms): 1 to 2 s each on one shared H100.", "rev-vdW-DF2 relaxation of a slab in our DFT code, 10 runs (140 to 145 atoms): 88 to 1,222 s each on 16 vCPUs (AMD EPYC, Intel Xeon).", "rev-vdW-DF2 single point on a slab in our DFT code, with a search for lower electronic states, 4 runs (140 to 145 atoms): 88 to 568 s each on 16 vCPUs (AMD EPYC).", "a search for a fragment's poses with the learned potential PET-MAD (105 atoms): 408 s on 16 vCPUs (Intel Xeon).", "a search for a fragment's poses among spectators with the learned potential PET-MAD (145 atoms): 725 s on 16 vCPUs (AMD EPYC).", "r²SCAN+rVV10 single point on a slab in our DFT code, with a search for lower electronic states, 4 runs (140 to 145 atoms): 312 to 523 s each on 16 vCPUs (AMD EPYC, Intel Xeon).", "optB88-vdW single point on a slab in our DFT code, with a search for lower electronic states, 4 runs (140 to 145 atoms): 108 to 204 s each on 16 vCPUs (AMD EPYC, Intel Xeon).", "RPBE single point on a slab in our DFT code, with a search for lower electronic states, 4 runs (140 to 145 atoms): 78 to 233 s each on 16 vCPUs (AMD EPYC, Intel Xeon).", "rev-vdW-DF2 force constants of an adsorbate by finite differences in our DFT code (145 atoms): 904 s on 16 vCPUs (AMD EPYC).", "rev-vdW-DF2 relaxation with a molecule's height held in our DFT code, with the learned potential PET-MAD choosing the steps, 2 runs (145 atoms): 362 to 628 s each on 16 vCPUs (Intel Xeon).", "a run of our DFT code that needed more memory, 2 runs (140 to 145 atoms): 538 to 988 s each on 16 vCPUs (Intel Xeon).", "rev-vdW-DF2 single point on a slab in our DFT code, with a search for lower electronic states, 2 runs (140 to 145 atoms): 277 to 293 s each on 32 vCPUs (AMD EPYC)."]}